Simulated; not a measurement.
{"formula": "Fe3Al2Si3", "space_group": "P-1", "property": "lattice thermal conductivity", "of": {"temperature_K": 300}, "method": {"name": "the phonons' Boltzmann equation with three-phonon, four-phonon and isotope scattering, and wave-like tunnelling between branches, on forces from r²SCAN", "program": "The DFT code, phono3py 4.13 and FourPhonon 1.3, with our own scripts for the force constants", "known_error": "In our test of r²SCAN near 300 K on 44 crystals that are bonded in three dimensions, it lay typically 13% above single crystals' measured values and 50% above polycrystals', and one in ten was off by a factor of 2."}, "notes": ["The crystal is taken as perfectly ordered, and any mixing of its elements on one kind of site, as in a solid solution, would usually lower the conductivity, and greatly if their masses differ widely.", "The conductivity is a mean over directions, for the perfect lattice as it is at 0 K, whether or not that survives to this temperature.", "The force constants were fitted to the forces in 142 randomly displaced supercells, with Born charges found by perturbation theory with r²SCAN.", "The strongest bonds set the cubic forces' share, which says little of a loosely held atom.", "The carriers' medians are weighted by the heat that each mode carries, and that of the free path needn't be the product of the other two. These medians follow whichever modes still carry the heat, so more scattering can raise them.", "Branches are counted from the lowest at each wavevector.", "The phonons' mesh has 441 wavevectors, and a listed mode's share of the heat is that of all its equivalent wavevectors together. The modes nearest Γ also stand for the longer waves that the mesh misses, so their shares, and those of the lowest frequencies, depend on the mesh.", "Tunnelling between branches is in the conductivity, and is left out of the shares of the heat and of the medians.", "The grains' walls are taken to scatter every phonon. The values by axis within one grain have the bulk crystal's tunnelling.", "An element's sites are numbered in the order in which the structure lists them.", "Wavevectors q are in the reciprocal axes of the conventional cell.", "The remaining notes are on the crystal's structure and ground state.", "In an intermetallic compound, boride, carbide or silicide of a transition metal, the gap in r²SCAN can be too wide as well as too narrow."], "structure": {"cell": {"a": 4.561, "b": 6.27, "c": 7.392, "alpha": 101.84, "beta": 106.79, "gamma": 100.59}, "sites": [["Fe", "2i", 0.0392, 0.2913, 0.4143], ["Fe", "2i", 0.1345, 0.3181, 0.0569], ["Fe", "2i", 0.3645, 0.028, 0.2328], ["Al", "2i", 0.0505, 0.6443, 0.272], ["Al", "2i", 0.4135, 0.6749, 0.0511], ["Si", "2i", 0.1802, 0.9771, 0.8876], ["Si", "2i", 0.2752, 0.0411, 0.5322], ["Si", "2i", 0.4582, 0.587, 0.6521]], "relaxed_in": "r²SCAN", "starting_structure": "a measured one from the Crystallography Open Database"}, "values": {"conductivity_W_per_m_K": 11, "conductivity_by_axis_W_per_m_K": {"a": 11, "b": 12, "c": 11}, "principal_conductivities_W_per_m_K": [9.9, 12, 12], "isotopically_pure_conductivity_W_per_m_K": 11, "conductivity_in_100_nm_grains_W_per_m_K": 7.2, "conductivity_by_axis_within_one_100_nm_grain_W_per_m_K": {"a": 7.0, "b": 7.6, "c": 6.7}, "frequency_below_which_heat_is_carried_in_100_nm_grains_cm-1": {"50%": 126, "90%": 294}, "percent_of_heat_by_the_lowest_three_branches_in_100_nm_grains": 57, "lattice_thermal_diffusivity_mm2_per_s": 4.0, "isochoric_heat_capacity_MJ_per_m3_K": 2.85, "heat_carriers": {"median_free_path_nm": 50, "median_speed_km_per_s": 4.6, "median_lifetime_ps": 10, "percent_of_heat_capacity_that_carries_half_the_heat": 0.7}, "frequency_below_which_heat_is_carried_cm-1": {"50%": 96, "90%": 252}, "percent_of_heat_by_frequency_cm-1": {"0 to 50": 15, "50 to 100": 37, "100 to 150": 21, "150 to 200": 10, "200 to 250": 6, "250 to 300": 4, "300 to 350": 3, "over 350": 3}, "percent_of_heat_by_branch": {"1": 20, "2": 27, "3": 24, "4": 6, "5": 2, "6": 2, "7 to 48": 18}, "modes_that_carry_the_most_heat": [{"branch": 3, "at": "q = (0, 0, 1/7)", "equivalent_wavevectors": 2, "frequency_cm-1": 58, "speed_km_per_s": 8.1, "lifetime_ps": 38, "percent_of_heat": 3.4}, {"branch": 3, "at": "q = (0, 1/7, 0)", "equivalent_wavevectors": 2, "frequency_cm-1": 67, "speed_km_per_s": 8.2, "lifetime_ps": 23, "percent_of_heat": 2.5}, {"branch": 2, "at": "q = (0, 0, 1/7)", "equivalent_wavevectors": 2, "frequency_cm-1": 36, "speed_km_per_s": 5.2, "lifetime_ps": 65, "percent_of_heat": 2.4}, {"branch": 3, "at": "q = (1/9, 0, 0)", "equivalent_wavevectors": 2, "frequency_cm-1": 73, "speed_km_per_s": 8.0, "lifetime_ps": 20, "percent_of_heat": 2.2}, {"branch": 3, "at": "q = (0, 1/7, −1/7)", "equivalent_wavevectors": 2, "frequency_cm-1": 71, "speed_km_per_s": 7.7, "lifetime_ps": 22, "percent_of_heat": 2.0}, {"branch": 2, "at": "q = (0, 1/7, 0)", "equivalent_wavevectors": 2, "frequency_cm-1": 42, "speed_km_per_s": 5.2, "lifetime_ps": 44, "percent_of_heat": 1.9}, {"branch": 1, "at": "q = (0, 0, 1/7)", "equivalent_wavevectors": 2, "frequency_cm-1": 33, "speed_km_per_s": 4.8, "lifetime_ps": 58, "percent_of_heat": 1.8}, {"branch": 3, "at": "q = (1/9, 0, −1/7)", "equivalent_wavevectors": 2, "frequency_cm-1": 74, "speed_km_per_s": 7.7, "lifetime_ps": 16, "percent_of_heat": 1.6}], "heat_capacity_weighted_anharmonic_linewidth_percent_of_frequency": 0.76, "cubic_forces_at_classical_thermal_displacements_percent_of_harmonic": 12, "four_phonon_percent_of_heat_carrying_phonons_scattering": 3, "tunnelling_percent_of_conductivity": 4}, "ground_state": {"method": "r²SCAN", "program": "dft", "energy_above_hull_meV_per_atom": 0, "magnetic_order": "none"}, "notes_on_the_results": {"notes": ["The direction of the lowest principal value lies 41° from a.", "The conductivity would be 4% higher without four-phonon scattering, and unchanged in the relaxation-time approximation.", "Our own correction for the longest sound waves, which phono3py's mesh samples poorly, gives 15% of the conductivity.", "Tunnelling isn't calculated again for the mean values without four-phonon scattering, with one isotope of each element and in grains, but is held at 0.40 W/(m K).", "By the fitted force constants, the lowest optical mode at Γ is 129 cm⁻¹, with 83% of its kinetic energy on Al (63% on Al2 and 20% on Al1) and 13% on Si; and the lowest mode of the waves that double the cell, at q = (0, 0, 1/2), is 104 cm⁻¹, with 41% of its kinetic energy on Fe (25% on Fe1 and 15% on Fe3), 32% on Al (19% on Al2 and 13% on Al1) and 27% on Si (13% on Si2).", "A separate calculation of its harmonic spectrum, by frozen waves, found no imaginary mode at its own wavevectors."]}, "run_times": {"this_property": ["Drawing of randomly displaced supercells: 3 s on 4 vCPUs (AMD EPYC).", "r²SCAN single point, 146 runs: from 19 s (48 atoms, 3×3×3 k-mesh) to 99 s (80 atoms, 24 k-points) on 16 vCPUs, summing to 98 min.", "r²SCAN DFPT permittivity and Born charges with their ground state (16 atoms, 240 k-points, further k-points of its own for the field's response): 97 s on 16 vCPUs (AMD EPYC).", "phono3py and FourPhonon, phonon Boltzmann transport with three-phonon scattering and randomly sampled four-phonon processes, after a fit of force constants to given forces (16 atoms, 441 three-phonon q-points): 13 min on 16 vCPUs (AMD EPYC).", "Together these used 30 vCPU-hours."]}}